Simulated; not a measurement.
{"formula": "LaMg9Rh3", "space_group": "C2/m", "property": "relaxed structure and formation energy", "method": {"name": "r²SCAN", "program": "dft", "known_error": "On alloys and other crystals with few anions or none in our tests, it missed measured formation enthalpies by 0.05 eV per atom and volumes by 1.5% on average. Its competing phases and elements may have used any of our builds. Put on one zero, their energies agreed within 0.13 meV per atom in nine of ten, but about one magnetic run in fifty ended in another state."}, "notes": ["A learned potential took the relaxation's first steps, and DFT finished it. No distortion of lower symmetry was looked for, except any that an order of spins or orbitals brings, so the crystal may be unstable against one.", "The hull is built from a list of measured and predicted phases of these elements, in the same method. Most of those were relaxed by a learned potential and then loosely by DFT, which in a few left the potential's cell as it was.", "In our tests the cohesive energies of 22 transition metals missed by 0.4 eV per atom on average, and a compound carries its elements' errors in proportion.", "The states at the Fermi level are averaged over about 0.1 eV.", "A label such as Mg1 counts that element's sites, in the structure's order.", "The formation energy is relative to double hcp La, hcp Mg and fcc Rh.", "Our list of phases has no other structure of this formula, so none was compared."], "values": {"formation_energy_eV_per_atom": -0.291, "energy_above_hull_meV_per_atom": 77, "cohesive_energy_eV_per_atom": 3.03, "band_gap_eV": 0.0, "states_at_fermi_level_per_eV_per_atom": 0.67, "unenhanced_sommerfeld_coefficient_mJ_per_K2_per_mol_of_atoms": 1.58, "density_g_per_cm3": 4.29, "volume_Å3_per_atom": 19.86, "magnetic_order": "none", "dimensions_of_bonding": 3, "is_polar": false, "nearest_neighbours_Å": {"Mg–Rh": 2.69, "La–Mg": 3.25}, "neighbours": {"La": "14 Mg at 3.25 to 3.64 Å and 6 Rh (2 at 3.64 and 4 at 3.68 Å)", "Mg1": "2 Rh at 2.83 Å, 8 Mg (4 at 2.88 and 4 at 3.06 Å) and 2 La at 3.64 Å [icosahedron]", "Mg2": "3 Rh (1 at 2.69, 1 at 2.76 and 1 at 2.82 Å), 7 Mg at 2.87 to 3.21 Å and 2 La at 3.48 and 3.59 Å [distorted icosahedron]", "Mg3": "3 Rh (1 at 2.75, 1 at 2.82 and 1 at 2.99 Å), 9 Mg at 2.92 to 3.55 Å and 1 La at 3.25 Å", "Rh1": "10 Mg (4 at 2.82, 2 at 2.83 and 4 at 2.99 Å) and 2 La at 3.64 Å [icosahedron]", "Rh2": "8 Mg at 2.69 to 2.82 Å, 2 Rh at 2.83 Å and 2 La at 3.68 Å [icosahedron]"}, "lowest_mixture_of_other_formulas": [{"formula": "Mg44Rh7", "space_group": "F-43m", "share_of_atoms": 0.523, "formation_energy_eV_per_atom": -0.228, "structure_is_from": "the Materials Project"}, {"formula": "Mg2Rh", "space_group": "I4/mmm", "share_of_atoms": 0.246, "formation_energy_eV_per_atom": -0.429, "structure_is_from": "the Materials Project"}, {"formula": "LaMgRh", "space_group": "Pnma", "share_of_atoms": 0.231, "formation_energy_eV_per_atom": -0.62, "structure_is_from": "the Materials Project"}], "energy_above_that_mixture_meV_per_atom": 77}, "structure": {"cell": {"a": 5.662, "b": 13.594, "c": 7.273, "beta": 112.75}, "sites": [["La", "2a", 0, 0, 0], ["Mg", "2d", 0, 0.5, 0.5], ["Mg", "8j", 0.1185, 0.3853, 0.2134], ["Mg", "8j", 0.1491, 0.1769, 0.3252], ["Rh", "2c", 0, 0, 0.5], ["Rh", "4e", 0.25, 0.25, 0]], "relaxed_in": "r²SCAN", "before_relaxation": {"source": "a calculated one from the Alexandria database", "space_group": "C2/m", "cell": {"a": 5.711, "b": 13.611, "c": 7.307, "beta": 112.82}, "sites": [["La", "2a", 0, 0, 0], ["Mg", "2d", 0, 0.5, 0.5], ["Mg", "8j", 0.1179, 0.3859, 0.2129], ["Mg", "8j", 0.1488, 0.1766, 0.3245], ["Rh", "2c", 0, 0, 0.5], ["Rh", "4e", 0.25, 0.25, 0]]}}, "notes_on_the_results": {"notes": ["No lower state came from starting with parallel spins."]}, "run_times": {"relaxation_and_ground_state": ["The learned potential PET-MAD, first guess at the structure, which DFT may not use (13 atoms): 13 s on 4 vCPUs (AMD EPYC).", "r²SCAN single point, 2 runs (13 atoms): 25 s (160 k-points, light settings) and 42 s (40 k-points, spin-polarised) on 4 vCPUs (Intel Xeon).", "r²SCAN single point, 3 runs (13 atoms): from 9 s to 28 s (both of those: 160 k-points, spin-polarised, light settings) on 16 vCPUs, summing to 54 s.", "r²SCAN relaxation (13 atoms, 192 k-points, 5 steps): 21 s on 16 vCPUs (Intel Xeon).", "r²SCAN single point with band energies (13 atoms, 192 k-points, bands at 267 k-points): 20 s on 16 vCPUs (Intel Xeon).", "Together these used 31 vCPU-minutes."]}}